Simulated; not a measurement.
{"property": "core-level binding energies and their shifts (XPS)", "surface": "TiN(111), with a full layer of O in the places of the next N, and H on one O in three", "species": "HfBr4 (hafnium tetrabromide), adsorbed whole. Its Hf is bonded to 1 O of the surface. It accepts 3 hydrogen bonds.", "structure_from": "r²SCAN+rVV10 in our DFT code relaxed it, after a search with a learned potential. It's the lowest structure found in which the adsorbate stays whole, and its reactions, which may lead lower, weren't searched for. In that functional it lies at -1.38 eV from the clean slab and the free adsorbate.", "series": ["Core levels after adsorption of compounds of Hf on TiN(111), with a full layer of O in the places of the next N, and H on one O in three, changing the ligands", "Core levels after adsorption of HfBr4 on the metals, nitrides and oxides that meet in selective deposition, changing the surface", "Core levels after adsorption of HfBr4 on TiN(111), changing how the surface is ended"], "slab": "The slab was cut from the bulk crystal, with 7 atomic layers, of which 4 are Ti. The lowest 3 are held at the bulk's places. A held layer of O covers its back. Here its cell has 48 Ti, 36 N, 24 O, 4 H, Hf and 4 Br in all, on 0.93 nm², which makes 1.08 of the added species per nm². The full, ordered layer is an idealised ending.", "definition": "A binding energy is the energy that takes one electron out of that atom's core shell, with the other electrons relaxed and the nuclei held, as in the main line of an X-ray photoelectron spectrum (XPS). It counts from the Fermi level. For a shift from a gas, the clean face's work function is added. A shift is this line less the other, so that a positive one is a higher binding energy. Its initial-state part is the change in the depth of the shell's Kohn–Sham level without a hole, and its final-state part is the rest, which is negative where the hole is better screened. Satellites, multiplets and vibrations are left out.", "method": "Plane-wave PAW DFT in VASP 6.6.1, in r²SCAN, RPBE and PBEsol, all on that one structure, with a cutoff of 450 eV, real-space projectors, Gaussian smearing of 0.15 eV, a shifted 3×3 mesh, and the Coulomb kernel cut off across the vacuum. The PAW files are Ti_sv, N_GW, O, H, Hf_sv_GW and Br_GW. Each energy is the difference of two self-consistent total energies, with and without the hole (ΔSCF). The hole is spherical and has no spin, and the rest of the core is frozen. The runs have no spin. The electron goes to the Fermi level. Our own classical correction, for a charge and its mirror image with the calculated dipole, takes out the repulsion of the hole's periodic images. Charges are Bader's, from critic2, and count the hole's own. They're only a rough guide to a shift, since a hole makes its atom's basin swell, and the border between two atoms of one element moves easily. So a species' gain of Bader electrons overstates what the hole draws from the slab, most of all where its atom is bonded to the surface. A bond here is a distance within about 0.4 Å of the sum of two covalent radii.", "scale": "The calculation gives only differences, so each functional is made to match one measured line of each element, which no shift depends on: Hf 4f7/2 at 14.2 eV from the Fermi level in hafnium (as given by the X-Ray Data Booklet); Br 3d5/2 at 77.36 eV in HBr gas (as given by Beach, 1985); O 1s at 539.9 eV in H2O gas (as given by Ozaki et al., 2016); N 1s at 405.52 eV in NH3 gas (as given by Jana and Herbert, 2023); Ti 2p3/2 at 453.8 eV from the Fermi level in titanium (as given by the X-Ray Data Booklet).", "known_errors": "Our lab check was on faces of metals, clean and with atoms or small molecules. r²SCAN missed 19 measured shifts of the substrate's own top atoms by 0.07 eV on average, or 20% of their mean size (RPBE by 0.06 eV and PBEsol by 0.06 eV), and by 0.1 at most, and had the right sign in 15 of the 15 of 0.2 eV or more. It missed 34 binding energies by 0.20 eV on average, or 0.05% (RPBE by 0.26 eV and PBEsol by 0.27 eV), and by 0.7 at most. In a change of those from one species or surface to another it missed by 0.29 eV, or 23% of the changes' mean size. That met our own marks. It had no case like this one, with such a species on this sort of substrate, so these values' errors may be larger. A transition metal's own line in a compound is less sure: r²SCAN missed 6 measured shifts of Ti, Cr, Fe and Co between gases by 0.45 eV on average, or 18% (HSE06 by 0.30 eV). The scale of Hf and Ti is set in a metallic crystal, and carries over to other materials less well. On such scales r²SCAN's binding energies of gases were off from measurements by -0.1 to +0.1 eV for Sn, -1.2 to -0.3 eV for Ti, -1.1 to -0.3 eV for Cr, +0.3 to +0.4 eV for Fe and +0.2 to +0.9 eV for Co (at most 0.3%), and no other element was tested. A distance between such a line and another element's has that error too, and shifts between like compounds should be surer. On the molecules by which we chose the PAW files, r²SCAN's shifts differed on average from those of all-electron PySCF, whose whole core relaxes, by 0.04 eV for Hf (2%; 3 molecules; 0.25 eV in the final-state part alone), 0.08 eV for Br (3%; 4 molecules; 0.01 eV in the final-state part alone), 0.03 eV for O (2%; 8 molecules; 0.05 eV in the final-state part alone), 0.04 eV for N (1%; 8 molecules; 0.02 eV in the final-state part alone) and 0.09 eV for Ti (3%; 3 molecules; 0.10 eV in the final-state part alone). In tests on Al, Cu or Ru, a line moved by 0.02 eV on average and 0.07 at most with the holes twice as far apart, at the same coverage (6 holes, in PBEsol); by 0.01 eV on average and 0.02 at most with a finer k-mesh (6 holes, in PBEsol); by 0.04 eV on average and 0.14 at most with a cutoff of 600 eV and exact projectors (6 holes, in r²SCAN). At the top of a tall species the holes' distance moved one by 0.11 eV. No thicker slab of a metal was tested. No shift of a surface species from a free molecule was checked against measurements, and such a one also has the error of the face's vacuum level. The lines are for this coverage, and include the field of the species in the other cells. In three PBEsol tests outside metals, a quarter of the coverage moved a line by 0.14 to 0.37 eV, or 14 to 27% of the species' change to the vacuum level. A line also depends on its structure: bonds 0.02 Å shorter moved one molecule's Hf 4f by 0.22 eV.", "substrate": {"about": "Its own lines are of a hole in a supercell of 128 atoms of the bulk crystal, at the slab's calculated lattice. The scales' crystals have lattices of their own, so even a pure metal's line can differ a little from the one that sets its scale.", "binding_energy_eV": {"Ti 2p3/2": {"r²SCAN": 454.73, "RPBE": 454.75, "PBEsol": 454.76}, "N 1s": {"r²SCAN": 397.22, "RPBE": 397.22, "PBEsol": 397.43}}, "clean_face's_work_function_eV": {"r²SCAN": 3.48, "RPBE": 3.35, "PBEsol": 3.56}, "work_function_with_the_species_in_r²SCAN_eV": 5.55}, "lines": [{"line": "Hf 4f7/2", "atom": "Hf1", "which_is": "Hf in HfBr4, bonded to 4 Br, and to O of the surface", "atoms_like_it_with_itself": 1, "bond_lengths_ang": {"Br": [2.52, 2.58, 2.59, 2.59], "surface O": [2.02]}, "height_over_the_clean_face's_outermost_heavy_atom_ang": 2.2, "binding_energy_eV": {"r²SCAN": 16.84, "RPBE": 16.58, "PBEsol": 16.47}, "shifts": [{"from": "free HfBr4's Hf bonded to 4 Br", "eV": {"r²SCAN": -3.56, "RPBE": -3.55, "PBEsol": -3.46}, "initial-state_part_in_r²SCAN_eV": -1.62, "final-state_part_in_r²SCAN_eV": -1.94}], "in_r²SCAN": {"bader_charge_without_and_with_the_hole_e": [2.3, 2.07], "species'_gain_of_bader_electrons_with_the_hole": 0.85, "correction_for_the_hole's_images_already_included_eV": -0.02}}, {"line": "Br 3d5/2", "atom": "Br2", "which_is": "Br in HfBr4, bonded to Hf", "atoms_like_it_with_itself": 4, "bond_lengths_ang": {"Hf": [2.59]}, "hydrogen_bonds": ["accepted from O, 2.21 Å from the H"], "height_over_the_clean_face's_outermost_heavy_atom_ang": 2.7, "binding_energy_eV": {"r²SCAN": 68.97, "RPBE": 69.01, "PBEsol": 68.99}, "shifts": [{"from": "free HfBr4's Br bonded to Hf", "eV": {"r²SCAN": -3.73, "RPBE": -3.73, "PBEsol": -3.63}, "initial-state_part_in_r²SCAN_eV": -2.27, "final-state_part_in_r²SCAN_eV": -1.46}], "in_r²SCAN": {"bader_charge_without_and_with_the_hole_e": [-0.58, 0.06], "species'_gain_of_bader_electrons_with_the_hole": 0.44, "range_of_the_like_atoms'_initial-state_shifts_from_this_one_eV": [-0.16, 0.16], "correction_for_the_hole's_images_already_included_eV": -0.16}}, {"line": "O 1s", "atom": "O3", "which_is": "surface O bonded to 3 Ti, and to Hf of the species", "atoms_like_it_with_itself": 1, "bond_lengths_ang": {"Ti": [2.15, 2.16, 2.16], "species Hf": [2.02]}, "height_over_the_clean_face's_outermost_heavy_atom_ang": 0.2, "binding_energy_eV": {"r²SCAN": 531.4, "RPBE": 531.22, "PBEsol": 531.44}, "in_r²SCAN": {"bader_charge_without_and_with_the_hole_e": [-1.34, -0.84], "correction_for_the_hole's_images_already_included_eV": -0.03}}], "agreement_of_the_functionals": {"shifts_whose_sign_they_agree_on": 2, "shifts_whose_sign_they_disagree_on": 0, "their_mean_span": "0.09 eV, or 3% of the shifts' mean size"}, "clean_face's_top_atoms'_binding_energies_in_r²SCAN_eV": ["O bonded to H and 3 Ti, 0.0 Å deep: 532.67", "O bonded to 3 Ti, 0.1 Å deep: 530.14"], "structure": {"about": "In Å, with z along the outward normal. The atoms with lines are numbered, and the rest of the species and the slab's nearest atoms follow.", "cell_ang": [[10.347, 0.0, 0.0], [-5.174, 8.961, 0.0], [0.0, 0.0, 23.0]], "atoms": ["Hf1 0.00 0.00 0.00", "Br2 2.52 0.00 0.57", "O3 0.00 -0.06 -2.02", "Br -2.52 -0.01 0.57", "Br 0.00 2.40 0.75", "Br 0.00 -2.44 0.84", "H 0.00 -3.04 -1.21", "Ti 0.83 1.44 -3.32", "Ti -1.71 -0.12 -3.32", "Ti 0.90 -1.53 -3.32", "H 2.64 1.29 -1.22", "H -2.65 1.28 -1.22", "O 0.00 2.92 -2.32", "N -0.87 1.42 -4.48", "O 2.60 1.43 -2.20", "O -2.60 1.43 -2.20", "N -0.85 -1.57 -4.48", "N 1.73 -0.06 -4.48", "O -2.58 -1.58 -2.31", "O 2.59 -1.57 -2.31", "O 0.00 -3.07 -2.20"]}, "run_times": ["the ground state of a slab in VASP, in PBEsol and then RPBE and then r²SCAN (117 atoms): 3,412 s on 16 vCPUs (Intel Xeon).", "a core hole of a slab in VASP, in PBEsol and then RPBE and then r²SCAN, 3 runs (117 atoms): 3,314 to 8,655 s each on 16 vCPUs (AMD EPYC)."]}